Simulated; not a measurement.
{"formula": "HfZrAg4", "space_group": "P4/mmm", "property": "magnetic ground state among collinear orders", "method": {"name": "r²SCAN", "program": "dft", "known_error": "On metals with no moment on V to Ni or in an f shell in our tests, it told rightly whether a magnet has a net moment or is an antiferromagnet in 4 of 7, gave moments to 7 of 18 that have no magnetic order, and made weak magnets' moments several times too large. Its competing phases and elements may have used any of our builds. Put on one zero, their energies agreed within 0.13 meV per atom in nine of ten, but about one magnetic run in fifty ended in another state."}, "notes": ["The moments are spins alone, and a site's is that within a sphere whose radius is about 0.4 of its atom's shortest bond.", "The values with spin–orbit coupling rest on a further run, with no atom moved and the spins started along c. All the others leave it out.", "The polarisation is averaged over about 0.1 eV."], "caution": "Some of these results are doubtful; see the notes after them.", "structure": {"cell": {"a": 3.519, "c": 9.035}, "sites": [["Hf", "1a", 0, 0, 0], ["Zr", "1d", 0.5, 0.5, 0.5], ["Ag", "2g", 0, 0, 0.3247], ["Ag", "2h", 0.5, 0.5, 0.1689]], "relaxed_in": "r²SCAN", "starting_structure": "a calculated one from the Open Quantum Materials Database"}, "values": {"magnetic_order": "ferrimagnetic", "kind_of_order_is_decided_in_this_method": false, "net_moment_μB_per_formula_unit": 0.17, "magnetisation_T": 0.018, "site_moments_μB": {"Hf": -0.23, "Zr": 0.37}, "spin_polarisation_at_fermi_level_percent": 3, "with_spin_orbit": {"sizes_of_spin_moments_μB": {"Hf": 0.26, "Zr": 0.36}, "net_spin_moment_μB_per_formula_unit": 0.1}, "without_it_on_the_same_k_points": {"sizes_of_spin_moments_μB": {"Hf": 0.27, "Zr": 0.36}, "net_spin_moment_μB_per_formula_unit": 0.09}, "list_of_orders": [{"order": "the ground state's order (spins opposed in none of the Hf–Hf pairs at 3.52 Å, none of the Zr–Zr pairs at 3.52 Å and all of the Hf–Zr pairs at 5.15 Å)", "energy_meV_per_magnetic_atom": -1.2}, {"order": "parallel spins", "energy_meV_per_magnetic_atom": 0}, {"order": "spins opposed in none of the Hf–Hf pairs at 3.52 Å, none of the Zr–Zr pairs at 3.52 Å and half of the Hf–Zr pairs at 5.15 Å", "energy_meV_per_magnetic_atom": 0.4}]}, "ground_state": {"method": "r²SCAN", "program": "dft", "energy_above_hull_meV_per_atom": 62}, "notes_on_the_results": {"notes": ["By their coarse meshes of k-points, the list's energies can be several meV off.", "The magnetic order is undecided, since the lowest states are too close to rank with confidence. One of them has a net moment of 0.8 μB per formula unit, and the values are for another. Spins are parallel out to 4.98 Å, and opposed in all of the Hf–Zr pairs at 5.16 Å and in none of the Hf–Hf pairs at 7.04 Å. DFT often gives a metal weak moments that the real one lacks, so this one's may not be real.", "This is the lowest state found from seven collinear starts. The list's distances and energies, per Hf or Zr atom, are from rougher runs with fewer k-points, on the structure relaxed from parallel spins. With the two compared states relaxed and with the full k-points, this state lies 2.4 meV per Hf or Zr atom below parallel spins. The list leaves out further states, from +8.2 up."]}}